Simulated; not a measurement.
{"formula": "Nd3Ru2Ge2", "space_group": "Pbcm", "property": "orbital make-up of the electronic states", "method": {"name": "r²SCAN, with Löwdin's projections of the states", "program": "our DFT code", "known_error": "In our tests on 61 crystals, our DFT code and VASP agreed within 0.05 eV on a centre and 1 point on a share nine times in ten, but another choice of orbitals often changes a share by 10 to 60% of itself, and typically moves a centre by 0.1 eV, or by 0.3 for an early metal's d and 0.7 for a metal's p."}, "notes": ["Our DFT code projects the states on free atoms' orbitals, made orthogonal by Löwdin's method, and our own script averages over energy, so counts and shares are approximate.", "A shell's centre is the mean energy of the middle 80% of its filled states, over all its element's atoms, and its marks are the means around their 10% and 90% points. Its count includes its share of the bonds, so a formally empty shell has one too.", "Energies are from the Fermi level, and states are counted down to −12 eV, or −17 for Nd 5d, Ge 4s and Ge 4p. A shell may have gaps between its marks, so its centre is a mean and needn't be a level. Weight in a distant band can pull a mark far out, and the centre too.", "Densities of states are of both spins, and are converged to about 5%, except beside narrow peaks and in dips. Those at the Fermi level are averaged over about 0.1 eV, so beside a steep edge they take in its tail.", "The rest of the states lies in shells that aren't named, such as most elements' outer s, or in no orbital, as between the atoms. Most metals' empty p shells aren't projected on, so their neighbours' counts and shares take in part of that weight.", "The d shell of Nd is wide enough to take in part of the neighbours' states, so its weight in the filled states and at the Fermi level can be too high.", "The remaining notes are on the crystal's structure and ground state.", "Nd is calculated as trivalent, with its 4f electrons held in the core, so their moment and levels are left out. Its PAW file is pslibrary's, regenerated with an added f projector that was set by agreement with VASP."], "structure": {"cell": {"a": 5.721, "b": 7.938, "c": 13.681}, "sites": [["Nd", "4d", 0.1283, 0.2364, 0.25], ["Nd", "8e", 0.349, 0.5966, 0.0986], ["Ru", "8e", 0.147, 0.53, 0.5898], ["Ge", "4c", 0.1133, 0.25, 0], ["Ge", "4d", 0.3625, 0.8884, 0.25]], "relaxed_in": "r²SCAN", "starting_structure": "a calculated one from the Materials Project"}, "values": {"filled_shells": {"Nd 5d": {"electrons_per_atom": 2.1, "centre_eV": -2.12, "lower_mark_eV": -5.5, "upper_mark_eV": -0.5}, "Ru 4d": {"electrons_per_atom": 7.5, "centre_eV": -1.92, "lower_mark_eV": -3.6, "upper_mark_eV": -0.7}, "Ge 4s": {"electrons_per_atom": 1.3, "centre_eV": -8.68, "lower_mark_eV": -9.2, "upper_mark_eV": -6.4}, "Ge 4p": {"electrons_per_atom": 2.9, "centre_eV": -2.58, "lower_mark_eV": -4.1, "upper_mark_eV": -0.6}}, "states_at_the_fermi_level_per_eV_per_atom": 0.35, "mean_states_per_eV_per_atom_in_ranges_from_the_fermi_level": {"−1.5 to 0 eV": 0.9, "−0.3 to 0 eV": 0.53, "0 to 0.3 eV": 0.39, "0 to 1.5 eV": 0.73}, "shares_at_the_fermi_level_percent": {"Nd 5d": 38, "Ru 4d": 33, "Ge 4p": 18, "Ge 4s": 1, "the rest": 9}, "states_at_the_fermi_level_per_eV_per_atom_of_its_element": {"Nd 5d": 0.31, "Ru 4d": 0.4, "Ge 4s": 0.016, "Ge 4p": 0.22}}, "ground_state": {"method": "r²SCAN", "program": "our DFT code", "energy_above_hull_meV_per_atom": 0, "magnetic_order_without_4f_moments": "none"}, "notes_on_the_results": {"notes": ["Within 1.5 eV of the Fermi level the density of states, per eV and atom and averaged over about 0.1 eV, is highest (1.42) at the lower end of that range. Within 1.5 eV of the Fermi level it is lowest (0.34) at +0.05 eV."]}, "run_times": {"this_property": ["Our DFT code, r²SCAN single point with density of states (28 atoms, 90 k-points, 540-point k-mesh for the density of states): 1.7 min on 16 vCPUs (AMD EPYC)."]}}